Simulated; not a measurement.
{"material": "Sb(0001) on TiO₂(100) (rutile structure)", "family": "metal films on oxides and halides", "design": {"metal": "Sb(0001)", "substrate": "TiO2(100)"}, "interface": "Sb(0001) on TiO₂(100) (rutile structure)", "metal_structure": "α-arsenic", "model": "A clean film on a clean face, at 0 K. It is strained to a common cell with at least six of its atoms to a layer, and never to a smaller one or a multiple of that, even where the two lattices match, so it usually meets the face at many different sites. The work of adhesion is the work to part them, or twice the metal's surface energy if that is less. The contact angle follows from it by the Young–Dupré equation.", "method": "r²SCAN+rVV10 with PAW, in the DFT code. The film was then moved to a slab of eight layers, relaxed beforehand in the face's smallest cell. The work to part, the DFT structure and the distances are on those eight layers, and the ceramic's surface energy is on four. Each material's crystal, the ceramic's surface energy, the metal's and an insulator's band edges were calculated once beforehand, and aren't among this design's timed runs. The crystals and edges are from the DFT code, and a surface energy whose method isn't given above is from the DFT code.", "check_against_measurements": {"summary": "The work of adhesion was compared with published wetting, mostly read at second hand (Harding 1970, Ogino 1973, Li 1992, Gladkikh 2015, and others). Nearly all is of liquid drops, whose works were divided by 0.78, the median ratio of the liquids' measured tensions to the calculated surface energies. On 46 pairs, changes were 0.73 J/m² off, against 0.84 for predicting none, but changes of substrate alone were no better than predicting none, and Fe, Co and Ni on silica came out about 1 J/m² too low. So the least change is supported only for a change of metal. A single contact angle, fitted to all pairs, does better, at 0.60. Pairs that reacted in the laboratory were left out, though some are allowed here, such as Ti on MgO. The angle was not scored, and the height and the barrier are unchecked. Three pairs that were found later, on Y₂O₃ and BaTiO₃, were missed by 0.4 to 0.6 J/m², and leave those figures nearly as they are. Only 16 of the listed crystals were compared, so the rest are unchecked, as are films of Sb, Bi and compounds.", "properties": {"work of adhesion": {"bar": "missed, with an error in a change of 0.73 J/m² where at most 0.45 was allowed, and 73% of signs right where 80% were needed", "least_change_taken_as_resolved": "0.8 J/m²"}}, "failed": {"a work of adhesion's change between two substrates": "an error in a change of 0.68 J/m², against a bar of 0.45 and 0.60 for predicting no change"}}, "warnings": ["There is no Hubbard U, and no spin unless the metal is a magnet, so electrons that pass to the oxide's cations are poorly described."], "caution": "Some of these results are doubtful; see the notes after them.", "work_of_adhesion_J_per_m2": 0.3, "work_to_part_J_per_m2": 0.3, "work_to_part_before_sides_relax_J_per_m2": null, "work_to_part_by_PET_MAD_J_per_m2": null, "given_back_as_sides_relax_J_per_m2": null, "contact_angle_degrees": 90, "metal_surface_energy_J_per_m2": 0.3, "ceramic_surface_energy_mean_of_both_faces_J_per_m2": 1.16, "first_layer_above_highest_ceramic_atom_angstrom": 2.72, "first_layer_to_nearest_ceramic_atom": {"Sb–O": {"least_angstrom": 2.98, "mean_angstrom": 3.2, "film_atoms": 7, "film_atoms_near_the_least": 5, "near_means_within_angstrom": 0.35}, "Sb–Ti": {"least_angstrom": 3.88, "mean_angstrom": 4.08, "film_atoms": 7, "film_atoms_near_the_least": 6, "near_means_within_angstrom": 0.35}}, "in_the_top_angstrom_of_a_cell_of_the_bare_face": "1 O and 1 Ti", "area_angstrom2": 108.2, "film_principal_strains": [-0.0029, -0.044], "angle_as_laid_between_film_shortest_in_plane_bond_and_face_shortest_repeat_degrees": 8.8, "k_mesh": [4, 2, 1], "electron_barrier_with_HSE06_edges_eV": null, "ceramic_HSE06_gap_on_its_mesh_eV": 3.39, "barrier_range_over_the_middle_atoms_eV": null, "barrier_definition": "The bulk's HSE06 conduction edge, lined up on the electrostatic potential at the slab's middle atoms, less the slab's r²SCAN+rVV10 Fermi level. The range is the span of those atoms' line-ups. That span is between single sites of a thin, relaxed slab, and isn't the mean's error. In 173 test designs the innermost atoms alone moved the mean by at most about 0.25 eV.", "bulk_HSE06_and_r2SCAN_edges_seconds_on_16_CPUs": 7, "crystals": ["Sb is indexed in R-3m, with a = 4.328 Å, c = 11.344 Å, as DFT relaxed it. It started from the Crystallography Open Database's entry 9009655, which PET-MAD relaxed first."], "structure_relaxed_by_PET_MAD": {"cell_angstrom": [[-4.583, 5.904, 0.0], [-9.167, -11.807, 0.0], [0.0, 0.0, 32.125]], "elements": ["O", "O", "O", "O", "O", "O", "O", "O", "Ti", "Ti", "Ti", "Ti", "Ti", "Ti", "Ti", "Ti", "O", "O", "O", "O", "O", "O", "O", "O", "O", "O", "O", "O", "O", "O", "O", "O", "Ti", "Ti", "Ti", "Ti", "Ti", "Ti", "Ti", "Ti", "O", "O", "O", "O", "O", "O", "O", "O", "O", "O", "O", "O", "O", "O", "O", "O", "Ti", "Ti", "Ti", "Ti", "Ti", "Ti", "Ti", "Ti", "O", "O", "O", "O", "O", "O", "O", "O", "O", "O", "O", "O", "O", "O", "O", "O", "Ti", "Ti", "Ti", "Ti", "Ti", "Ti", "Ti", "Ti", "O", "O", "O", "O", "O", "O", "O", "O", "Sb", "Sb", "Sb", "Sb", "Sb", "Sb", "Sb", "Sb", "Sb", "Sb", "Sb", "Sb", "Sb", "Sb", "Sb", "Sb", "Sb", "Sb", "Sb", "Sb", "Sb", "Sb", "Sb", "Sb", "Sb", "Sb", "Sb", "Sb", "Sb", "Sb", "Sb", "Sb", "Sb", "Sb", "Sb", "Sb", "Sb", "Sb", "Sb", "Sb", "Sb", "Sb"], "positions_angstrom": [[-2.968, 2.952, 5.5], [-7.551, -5.904, 5.5], [-12.134, -5.904, 5.5], [-7.551, -2.952, 5.5], [-7.551, -8.856, 5.5], [-2.968, 0.0, 5.5], [-7.551, 0.0, 5.5], [-2.968, -2.952, 5.5], [-11.637, -7.379, 6.474], [-7.053, -4.427, 6.474], [-11.637, -4.427, 6.474], [-7.053, -1.476, 6.474], [-7.053, -7.379, 6.474], [-2.47, 1.476, 6.474], [-7.053, 1.476, 6.474], [-2.47, -1.476, 6.474], [-10.448, -8.856, 7.274], [-5.864, -5.904, 7.274], [-10.448, -5.904, 7.274], [-5.864, -2.952, 7.274], [-10.448, -2.952, 7.274], [-1.281, -0.001, 7.274], [-5.864, -0.001, 7.274], [-5.864, 2.951, 7.274], [-3.66, 4.428, 7.854], [-8.244, -4.428, 7.854], [-8.244, -10.331, 7.854], [-8.244, -1.476, 7.854], [-8.244, -7.38, 7.854], [-3.66, 1.476, 7.854], [-3.66, -4.428, 7.854], [-3.66, -1.476, 7.854], [-9.301, -8.855, 8.718], [-4.718, -5.903, 8.718], [-9.301, -5.903, 8.718], [-4.718, -2.951, 8.718], [-9.301, -2.951, 8.718], [-0.134, 0.001, 8.718], [-4.718, 0.001, 8.718], [-4.718, 2.953, 8.718], [-10.064, -7.38, 9.639], [-5.48, -4.428, 9.639], [-10.064, -4.428, 9.639], [-5.48, -1.476, 9.639], [-10.064, -1.476, 9.639], [-10.064, -10.331, 9.639], [-5.48, 1.476, 9.639], [-5.48, 4.428, 9.639], [-3.182, 2.952, 10.204], [-7.772, -5.903, 10.198], [-12.35, -5.906, 10.202], [-7.772, -2.952, 10.201], [-7.772, -8.86, 10.2], [-3.185, 0.004, 10.201], [-7.774, -0.001, 10.2], [-3.188, -2.951, 10.197], [-11.56, -7.377, 11.081], [-6.988, -4.427, 11.076], [-11.568, -4.429, 11.076], [-6.991, -1.474, 11.075], [-6.993, -7.379, 11.074], [-2.396, 1.481, 11.079], [-6.991, 1.48, 11.075], [-2.404, -1.472, 11.073], [-10.493, -8.855, 11.977], [-5.916, -5.901, 11.954], [-10.495, -5.904, 11.974], [-5.918, -2.951, 11.964], [-10.5, -2.955, 11.954], [-1.331, -0.001, 11.969], [-5.917, -0.002, 11.951], [-5.914, 2.956, 11.955], [-3.521, 4.431, 12.558], [-8.111, -4.43, 12.561], [-8.108, -10.332, 12.566], [-8.11, -1.476, 12.569], [-8.11, -7.38, 12.557], [-3.519, 1.476, 12.563], [-3.528, -4.426, 12.559], [-3.528, -1.48, 12.556], [-9.296, -8.861, 13.337], [-4.73, -5.906, 13.317], [-9.297, -5.901, 13.333], [-4.726, -2.953, 13.323], [-9.314, -2.951, 13.315], [-0.134, -0.0, 13.323], [-4.724, -0.004, 13.305], [-4.718, 2.952, 13.309], [-9.756, -7.378, 14.368], [-5.209, -4.43, 14.344], [-9.788, -4.42, 14.35], [-5.207, -1.467, 14.339], [-9.83, -1.477, 14.321], [-9.776, -10.336, 14.361], [-5.226, 1.477, 14.31], [-5.181, 4.422, 14.35], [-8.619, -1.179, 17.234], [-9.28, 2.997, 17.303], [-11.981, -3.72, 17.044], [-12.572, 0.477, 17.092], [-15.262, -6.297, 17.232], [-15.937, -2.096, 17.087], [-14.59, -10.526, 17.326], [-11.758, 2.7, 18.75], [-7.823, 1.036, 18.898], [-10.451, -5.689, 18.564], [-11.103, -1.494, 18.657], [-13.693, -8.204, 18.783], [-14.358, -3.968, 18.666], [-17.626, -6.536, 18.877], [-10.285, 0.853, 21.333], [-6.357, -0.834, 21.333], [-13.559, -1.677, 21.333], [-9.631, -3.364, 21.333], [-16.833, -4.207, 21.333], [-12.904, -5.894, 21.333], [-16.178, -8.424, 21.333], [-8.758, -1.115, 22.844], [-9.412, 3.102, 22.844], [-12.031, -3.645, 22.844], [-12.686, 0.572, 22.844], [-15.305, -6.175, 22.844], [-15.96, -1.958, 22.844], [-14.65, -10.392, 22.844], [-11.813, 2.821, 25.115], [-7.885, 1.134, 25.115], [-10.504, -5.613, 25.115], [-11.158, -1.396, 25.115], [-13.777, -8.143, 25.115], [-14.432, -3.926, 25.115], [-17.706, -6.456, 25.115], [-10.285, 0.853, 26.625], [-6.357, -0.834, 26.625], [-13.559, -1.677, 26.625], [-9.631, -3.364, 26.625], [-16.833, -4.207, 26.625], [-12.904, -5.894, 26.625], [-16.178, -8.424, 26.625]]}, "structure_relaxed_by_DFT": {"cell_angstrom": [[-4.583, 5.904, 0.0], [-9.167, -11.807, 0.0], [0.0, 0.0, 41.25]], "elements": ["O", "O", "O", "O", "O", "O", "O", "O", "Ti", "Ti", "Ti", "Ti", "Ti", "Ti", "Ti", "Ti", "O", "O", "O", "O", "O", "O", "O", "O", "O", "O", "O", "O", "O", "O", "O", "O", "Ti", "Ti", "Ti", "Ti", "Ti", "Ti", "Ti", "Ti", "O", "O", "O", "O", "O", "O", "O", "O", "O", "O", "O", "O", "O", "O", "O", "O", "Ti", "Ti", "Ti", "Ti", "Ti", "Ti", "Ti", "Ti", "O", "O", "O", "O", "O", "O", "O", "O", "O", "O", "O", "O", "O", "O", "O", "O", "Ti", "Ti", "Ti", "Ti", "Ti", "Ti", "Ti", "Ti", "O", "O", "O", "O", "O", "O", "O", "O", "O", "O", "O", "O", "O", "O", "O", "O", "Ti", "Ti", "Ti", "Ti", "Ti", "Ti", "Ti", "Ti", "O", "O", "O", "O", "O", "O", "O", "O", "O", "O", "O", "O", "O", "O", "O", "O", "Ti", "Ti", "Ti", "Ti", "Ti", "Ti", "Ti", "Ti", "O", "O", "O", "O", "O", "O", "O", "O", "O", "O", "O", "O", "O", "O", "O", "O", "Ti", "Ti", "Ti", "Ti", "Ti", "Ti", "Ti", "Ti", "O", "O", "O", "O", "O", "O", "O", "O", "O", "O", "O", "O", "O", "O", "O", "O", "Ti", "Ti", "Ti", "Ti", "Ti", "Ti", "Ti", "Ti", "O", "O", "O", "O", "O", "O", "O", "O", "Sb", "Sb", "Sb", "Sb", "Sb", "Sb", "Sb", "Sb", "Sb", "Sb", "Sb", "Sb", "Sb", "Sb", "Sb", "Sb", "Sb", "Sb", "Sb", "Sb", "Sb", "Sb", "Sb", "Sb", "Sb", "Sb", "Sb", "Sb", "Sb", "Sb", "Sb", "Sb", "Sb", "Sb", "Sb", "Sb", "Sb", "Sb", "Sb", "Sb", "Sb", "Sb"], "positions_angstrom": [[-12.313, -8.861, 5.692], [-7.729, -5.909, 5.692], [-12.312, -5.909, 5.692], [-7.729, -2.958, 5.692], [-12.312, -2.957, 5.692], [-3.146, -0.006, 5.692], [-7.729, -0.006, 5.692], [-7.729, 2.946, 5.692], [-11.812, -7.385, 6.668], [-7.229, -4.434, 6.669], [-11.812, -4.433, 6.669], [-7.229, -1.482, 6.668], [-11.812, -1.482, 6.669], [-2.646, 1.47, 6.668], [-7.229, 1.47, 6.668], [-7.229, 4.422, 6.668], [-10.618, -8.861, 7.452], [-6.034, -5.909, 7.452], [-10.618, -5.909, 7.452], [-6.034, -2.958, 7.452], [-10.618, -2.958, 7.452], [-1.451, -0.006, 7.452], [-6.034, -0.006, 7.452], [-6.034, 2.946, 7.452], [-13.057, -7.386, 17.239], [-8.472, -4.433, 17.237], [-13.056, -4.436, 17.236], [-8.473, -1.482, 17.239], [-13.055, -1.484, 17.236], [-3.892, 1.47, 17.241], [-8.474, 1.471, 17.24], [-8.476, 4.424, 17.241], [-9.447, -8.864, 18.091], [-4.87, -5.908, 18.093], [-9.447, -5.91, 18.089], [-4.871, -2.955, 18.095], [-9.451, -2.956, 18.091], [-0.279, -0.009, 18.094], [-4.872, -0.004, 18.1], [-4.867, 2.944, 18.1], [-10.263, -7.386, 19.02], [-5.693, -4.431, 19.017], [-10.27, -4.437, 19.016], [-5.695, -1.481, 19.022], [-10.274, -1.482, 19.012], [-1.098, 1.469, 19.022], [-5.692, 1.472, 19.02], [-5.687, 4.423, 19.021], [-12.56, -8.862, 19.557], [-7.984, -5.907, 19.552], [-12.559, -5.913, 19.555], [-7.991, -2.954, 19.563], [-12.566, -2.964, 19.552], [-3.402, -0.003, 19.558], [-7.994, -0.007, 19.562], [-7.989, 2.948, 19.556], [-11.728, -7.387, 20.424], [-7.164, -4.433, 20.422], [-11.736, -4.439, 20.417], [-7.169, -1.48, 20.429], [-11.75, -1.483, 20.415], [-2.569, 1.472, 20.423], [-7.173, 1.473, 20.43], [-7.164, 4.423, 20.422], [-10.691, -8.861, 21.323], [-6.115, -5.905, 21.3], [-10.691, -5.912, 21.322], [-6.121, -2.956, 21.315], [-10.696, -2.963, 21.294], [-1.532, -0.009, 21.313], [-6.122, -0.006, 21.302], [-6.118, 2.95, 21.303], [-12.888, -7.382, 21.889], [-8.312, -4.438, 21.902], [-12.887, -4.435, 21.903], [-8.314, -1.48, 21.923], [-12.891, -1.484, 21.887], [-3.719, 1.47, 21.9], [-8.321, 1.475, 21.902], [-8.316, 4.417, 21.9], [-9.473, -8.87, 22.677], [-4.928, -5.913, 22.672], [-9.475, -5.904, 22.677], [-4.917, -2.955, 22.675], [-9.506, -2.954, 22.661], [-0.316, -0.006, 22.662], [-4.911, -0.007, 22.654], [-4.9, 2.947, 22.65], [-9.93, -7.388, 23.704], [-5.413, -4.437, 23.683], [-9.99, -4.427, 23.681], [-5.414, -1.47, 23.675], [-10.065, -1.488, 23.644], [-0.814, 1.462, 23.684], [-5.421, 1.474, 23.642], [-5.371, 4.418, 23.678], [-13.068, -7.386, 12.64], [-8.484, -4.434, 12.638], [-13.068, -4.434, 12.639], [-8.483, -1.482, 12.638], [-13.068, -1.483, 12.638], [-3.901, 1.47, 12.64], [-8.483, 1.471, 12.639], [-8.484, 4.422, 12.64], [-9.447, -8.862, 13.513], [-4.862, -5.908, 13.513], [-9.446, -5.91, 13.512], [-4.862, -2.956, 13.514], [-9.446, -2.958, 13.512], [-0.281, -0.006, 13.514], [-4.863, -0.004, 13.514], [-4.864, 2.947, 13.515], [-10.296, -7.386, 14.422], [-5.713, -4.433, 14.42], [-10.295, -4.434, 14.42], [-5.713, -1.481, 14.421], [-10.295, -1.482, 14.42], [-1.13, 1.47, 14.422], [-5.714, 1.471, 14.422], [-5.714, 4.422, 14.423], [-12.588, -8.862, 14.938], [-8.003, -5.91, 14.936], [-12.587, -5.911, 14.936], [-8.004, -2.957, 14.936], [-12.586, -2.958, 14.935], [-3.421, -0.006, 14.939], [-8.004, -0.004, 14.938], [-8.005, 2.947, 14.94], [-11.732, -7.386, 15.821], [-7.148, -4.432, 15.819], [-11.731, -4.434, 15.818], [-7.149, -1.48, 15.821], [-11.731, -1.481, 15.818], [-2.568, 1.469, 15.824], [-7.15, 1.472, 15.824], [-7.15, 4.422, 15.826], [-10.774, -8.862, 16.721], [-6.19, -5.91, 16.717], [-10.773, -5.911, 16.718], [-6.19, -2.957, 16.718], [-10.773, -2.959, 16.718], [-1.607, -0.006, 16.722], [-6.191, -0.006, 16.721], [-6.191, 2.947, 16.722], [-13.005, -7.385, 8.051], [-8.422, -4.434, 8.051], [-13.005, -4.433, 8.052], [-8.422, -1.482, 8.051], [-13.005, -1.482, 8.051], [-3.838, 1.47, 8.051], [-8.421, 1.47, 8.051], [-8.421, 4.422, 8.051], [-9.475, -8.861, 8.909], [-4.89, -5.91, 8.909], [-9.474, -5.91, 8.909], [-4.891, -2.958, 8.909], [-9.474, -2.958, 8.909], [-0.308, -0.005, 8.909], [-4.891, -0.006, 8.909], [-4.891, 2.947, 8.909], [-10.291, -7.386, 9.8], [-5.707, -4.434, 9.799], [-10.291, -4.434, 9.8], [-5.707, -1.482, 9.799], [-10.29, -1.482, 9.799], [-1.125, 1.47, 9.799], [-5.708, 1.47, 9.799], [-5.708, 4.422, 9.799], [-12.574, -8.861, 10.343], [-7.99, -5.909, 10.342], [-12.574, -5.909, 10.343], [-7.989, -2.957, 10.343], [-12.573, -2.958, 10.343], [-3.407, -0.006, 10.343], [-7.99, -0.006, 10.343], [-7.99, 2.946, 10.343], [-11.748, -7.385, 11.241], [-7.163, -4.434, 11.24], [-11.748, -4.434, 11.241], [-7.163, -1.482, 11.241], [-11.747, -1.482, 11.241], [-2.581, 1.47, 11.241], [-7.163, 1.47, 11.241], [-7.164, 4.422, 11.241], [-10.769, -8.862, 12.118], [-6.185, -5.91, 12.118], [-10.769, -5.91, 12.118], [-6.185, -2.958, 12.118], [-10.769, -2.958, 12.118], [-1.603, -0.006, 12.119], [-6.185, -0.006, 12.119], [-6.185, 2.946, 12.119], [-8.588, -1.159, 26.437], [-9.239, 3.02, 26.543], [-11.986, -3.73, 26.261], [-12.554, 0.472, 26.269], [-15.278, -6.284, 26.514], [-15.968, -2.104, 26.359], [-14.57, -10.503, 26.614], [-11.738, 2.695, 27.936], [-7.819, 1.04, 28.142], [-10.43, -5.684, 27.778], [-11.083, -1.492, 27.846], [-13.702, -8.184, 28.082], [-14.346, -3.962, 27.934], [-17.626, -6.535, 28.167], [-10.268, 0.854, 30.461], [-6.34, -0.832, 30.461], [-13.542, -1.676, 30.461], [-9.613, -3.363, 30.461], [-16.816, -4.206, 30.461], [-12.887, -5.893, 30.461], [-16.161, -8.423, 30.461], [-8.74, -1.114, 31.972], [-9.395, 3.103, 31.972], [-12.014, -3.644, 31.972], [-12.669, 0.573, 31.972], [-15.288, -6.174, 31.972], [-15.943, -1.957, 31.972], [-14.633, -10.391, 31.972], [-11.796, 2.822, 34.243], [-7.867, 1.135, 34.243], [-10.486, -5.612, 34.243], [-11.141, -1.395, 34.243], [-13.76, -8.142, 34.243], [-14.415, -3.925, 34.243], [-17.689, -6.455, 34.243], [-10.268, 0.854, 35.753], [-6.34, -0.832, 35.753], [-13.542, -1.676, 35.753], [-9.613, -3.363, 35.753], [-16.816, -4.206, 35.753], [-12.887, -5.893, 35.753], [-16.161, -8.423, 35.753]]}, "notes_on_the_results": {"warnings": ["The energies of rutile's (100) slabs converge slowly with their thickness, and no thicker one was tried under this film."], "why_null": "work_to_part_before_sides_relax_J_per_m2, work_to_part_by_PET_MAD_J_per_m2 and given_back_as_sides_relax_J_per_m2 weren't calculated for the slabs that give the work to part. Values of electron_barrier_with_HSE06_edges_eV and barrier_range_over_the_middle_atoms_eV that aren't known to be sound are left out."}, "run_times": ["search of a film's placings with PET-MAD (138 atoms): 96 s on 16 vCPUs (AMD EPYC).", "r²SCAN+rVV10 relaxation of a slab, 5 runs (42 to 138 atoms): 34 to 260 s each on 16 vCPUs (AMD EPYC, Intel Xeon).", "r²SCAN+rVV10 relaxation of a joined cell (234 atoms): 748 s on 32 vCPUs (Intel Xeon).", "r²SCAN+rVV10 relaxation of a bare slab, 2 runs (192 atoms): 222 to 604 s each on 32 vCPUs (Intel Xeon).", "r²SCAN+rVV10 relaxation of a bare film in the DFT code, 2 runs (42 atoms): 118 to 289 s each on 16 vCPUs (Intel Xeon)."]}